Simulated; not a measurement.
{"formula": "Nb2GaSb3", "space_group": "P-4m2", "property": "orbital make-up of the electronic states", "method": {"name": "r²SCAN, with Löwdin's projections of the states", "program": "our DFT code", "known_error": "In our tests on 61 crystals, our DFT code and VASP agreed within 0.05 eV on a centre and 1 point on a share nine times in ten, but another choice of orbitals often changes a share by 10 to 60% of itself, and typically moves a centre by 0.1 eV, or by 0.3 for an early metal's d and 0.7 for a metal's p."}, "notes": ["Our DFT code projects the states on free atoms' orbitals, made orthogonal by Löwdin's method, and our own script averages over energy, so counts and shares are approximate.", "A shell's centre is the mean energy of the middle 80% of its filled states, over all its element's atoms, and its marks are the means around their 10% and 90% points. Its count includes its share of the bonds, so a formally empty shell has one too.", "Energies are from the Fermi level, and states are counted down to −17 eV. A shell may have gaps between its marks, so its centre is a mean and needn't be a level. Weight in a distant band can pull a mark far out, and the centre too.", "Densities of states are of both spins, and are converged to about 5%, except beside narrow peaks and in dips. Those at the Fermi level are averaged over about 0.1 eV, so beside a steep edge they take in its tail.", "The rest of the states lies in shells that aren't named, such as most elements' outer s, or in no orbital, as between the atoms. Most metals' empty p shells aren't projected on, so their neighbours' counts and shares take in part of that weight.", "These states are calculated without spin–orbit coupling, which would split Sb 5p."], "values": {"filled_shells": {"Nb 4d": {"electrons_per_atom": 4.5, "centre_eV": -2.49, "lower_mark_eV": -6.7, "upper_mark_eV": -0.6}, "Ga 4s": {"electrons_per_atom": 1.1, "centre_eV": -7.18, "lower_mark_eV": -11.8, "upper_mark_eV": -3.0}, "Ga 4p": {"electrons_per_atom": 2.2, "centre_eV": null, "lower_mark_eV": null, "upper_mark_eV": -1.4}, "Sb 5s": {"electrons_per_atom": 1.5, "centre_eV": -10.07, "lower_mark_eV": -12.1, "upper_mark_eV": -6.0}, "Sb 5p": {"electrons_per_atom": 3.3, "centre_eV": -3.77, "lower_mark_eV": -7.3, "upper_mark_eV": -1.7}}, "states_at_the_fermi_level_per_eV_per_atom": 0.25, "mean_states_per_eV_per_atom_in_ranges_from_the_fermi_level": {"−1.5 to 0 eV": 0.37, "−0.3 to 0 eV": 0.27, "0 to 0.3 eV": 0.24, "0 to 1.5 eV": 0.56}, "shares_at_the_fermi_level_percent": {"Nb 4d": 72, "Sb 5p": 19, "Ga 4p": 4, "Sb 5s": 1, "Ga 4s": 1, "the rest": 4}, "states_at_the_fermi_level_per_eV_per_atom_of_its_element": {"Nb 4d": 0.54, "Ga 4s": 0.01, "Ga 4p": 0.059, "Sb 5s": 0.007, "Sb 5p": 0.094}}, "structure": {"cell": {"a": 3.832, "c": 8.357}, "sites": [["Nb", "2g", 0, 0.5, 0.2547], ["Ga", "1a", 0, 0, 0], ["Sb", "1b", 0.5, 0.5, 0], ["Sb", "2g", 0, 0.5, 0.6115]], "relaxed_in": "r²SCAN", "starting_structure": "a calculated one from the Alexandria database"}, "ground_state": {"method": "r²SCAN", "program": "our DFT code", "energy_above_hull_meV_per_atom": 15, "magnetic_order": "none"}, "notes_on_the_results": {"notes": ["Part of Ga 4p lies far down, among the s bands, which pull its lower mark down to −11.3 eV, and can pull its centre too, which comes out at −4.38 eV, so neither is given as a value.", "Within 1.5 eV of the Fermi level the density of states, per eV and atom and averaged over about 0.1 eV, is highest (1.33) at +1.35 eV. Within 1.5 eV of the Fermi level it is lowest (0.20) at +0.35 eV."]}, "run_times": {"this_property": ["Our DFT code, r²SCAN single point with density of states (6 atoms, 405 k-points, 2,312-point k-mesh for the density of states): 56 s on 4 vCPUs (AMD EPYC)."]}}